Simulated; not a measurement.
{"formula": "SrSb2F12", "space_group": "P-1", "property": "one free layer's structure and bands, and the energy to peel it off the crystal", "method": {"name": "r²SCAN+rVV10, with HSE06 for the gap that is marked so", "program": "dft", "known_error": "In our tests its exfoliation energies lay within the wide scatter of measurements for three crystals and 35% under the one measurement for a fourth, the gaps of 11 monolayers were on average a fifth narrower than tunnelling spectra give on a substrate (which itself narrows them), and the ionisation energies of three dichalcogenides were within 0.15 eV of the usual values on a substrate, so that with the narrow gaps their affinities came out 0.4 to 0.6 eV too large, while wide-gap BN's ionisation energy was 1.5 eV too small. Those tests were all without HSE06."}, "notes": ["Here k is in the reciprocal vectors of the layer's cell.", "The layer's other figures leave out spin–orbit coupling.", "The shortest contact between the crystal's layers is F–F.", "The layer was relaxed with about 14 Å of vacuum between its images, keeping its symmetry, and wasn't tested for distortions or unstable vibrations. Its cell is converged to about 0.3% by its stress, with any steps made between relaxations in fixed cells.", "The space group and the ground state are the bulk crystal's, as are the sizes of the errors in the later notes, though their warnings about the method hold for the layer too.", "The remaining notes are on the crystal's structure and ground state.", "The gap of a halide in r²SCAN+rVV10 is typically 25 to 35% too narrow, by our tests."], "caution": "Some of these results are doubtful; see the notes after them.", "values": {"exfoliation_energy_meV_per_Å2": 17.6, "exfoliation_energy_meV_per_atom": 27, "layer_band_gap_eV": 6.04, "layer_gap_is_direct": null, "layer_least_direct_gap_eV": 6.06, "layer_least_direct_gap_at": "Γ", "layer_band_gap_hse06_eV": 7.55, "layer_band_gap_with_spin_orbit_eV": 6.05, "layer_ionisation_energy_eV": 11.23, "layer_electron_affinity_eV": 5.18, "layer_magnetic_order": "none", "layer_thickness_between_outermost_nuclei_Å": 7.66, "layer_strain_when_freed_percent": {"least": -0.6, "greatest": 0.0}, "layer_spacing_in_the_crystal_Å": 8.59, "shortest_contact_between_layers_Å": 2.76}, "structure": {"free_layer": {"layer_group_in_its_standard_setting": "p-1", "cell": {"a": 4.78, "b": 4.788, "gamma": 97.55}, "columns": ["element", "x", "y", "height_Å"], "atoms": [["Sr", 0.0, 0.0, 0.0], ["Sb", 0.4333, 0.4071, -2.379], ["Sb", 0.5667, 0.5929, 2.379], ["F", 0.2806, 0.5711, -3.832], ["F", 0.7196, 0.2754, -3.349], ["F", 0.1893, 0.0589, -2.439], ["F", 0.6638, 0.7412, -1.83], ["F", 0.1415, 0.5085, -1.188], ["F", 0.5635, 0.2362, -0.768], ["F", 0.4365, 0.7638, 0.768], ["F", 0.8585, 0.4915, 1.188], ["F", 0.3362, 0.2588, 1.83], ["F", 0.8107, 0.9411, 2.439], ["F", 0.2804, 0.7246, 3.349], ["F", 0.7194, 0.4289, 3.832]], "relaxed_in": "r²SCAN+rVV10"}, "bulk_crystal": {"cell": {"a": 4.785, "b": 4.815, "c": 8.762, "alpha": 100.92, "beta": 91.37, "gamma": 97.77}, "sites": [["Sr", "1a", 0, 0, 0], ["Sb", "2i", 0.4113, 0.3062, 0.7246], ["F", "2i", 0.1704, 0.9541, 0.717], ["F", "2i", 0.1295, 0.4531, 0.8615], ["F", "2i", 0.2404, 0.4049, 0.555], ["F", "2i", 0.3559, 0.3358, 0.2115], ["F", "2i", 0.3041, 0.8594, 0.3832], ["F", "2i", 0.4425, 0.7946, 0.0872]], "relaxed_in": "r²SCAN+rVV10", "starting_structure": "a guess, made by putting other elements into another crystal's structure, and relaxing or resizing it with learned potentials"}}, "ground_state": {"method": "r²SCAN+rVV10", "program": "dft", "energy_above_hull_meV_per_atom": 0, "magnetic_order": "none"}, "notes_on_the_results": {"notes": ["The layer's gap comes out indirect, with its valence top at k = (0.5, −0.5) and its conduction bottom at Γ, but by under 0.1 eV, too little for the method to settle.", "In HSE06, by the DFT code, at the same positions and without spin–orbit coupling, the layer's gap is 7.55 eV, direct or nearly so. The crystal's gap in HSE06 is 7.24 eV.", "In the DFT code's r²SCAN+rVV10, the layer's gap is 6.05 eV with spin–orbit coupling and 6.04 eV without.", "The remaining notes are on the crystal's structure and ground state.", "The crystal's relaxation moved far from the starting structure."]}, "run_times": {"this_property": ["r²SCAN+rVV10 single point, 3 runs (15 atoms, 100 k-points): 8 to 10 s each on 16 vCPUs (AMD EPYC), summing to 28 s.", "r²SCAN+rVV10 single point, 3 runs (15 atoms, cell with vacuum): from 16 s (25 k-points) to 17 s (16 k-points) on 4 vCPUs (AMD EPYC), summing to 50 s.", "r²SCAN+rVV10 relaxation in a fixed cell, 5 runs (15 atoms, 25 k-points, cell with vacuum): from 7 s (4 steps) to 15 s (6 steps) on 16 vCPUs (AMD EPYC), summing to 55 s.", "r²SCAN+rVV10 single point with band energies, 4 runs (15 atoms, 25 k-points, cell with vacuum): from 12 s (bands at 46 k-points) to 17 s (bands at 87 k-points) on 16 vCPUs (AMD EPYC), summing to 58 s.", "HSE06 single point with band energies, 2 runs (15 atoms): 18 s (32 k-points, bands at 3 k-points) and 19 s (16 k-points, bands at 2 k-points, cell with vacuum) on 16 vCPUs (AMD EPYC).", "r²SCAN+rVV10+SOC single point with band energies (15 atoms, 16 k-points, bands at 13 k-points, cell with vacuum): 14 s on 16 vCPUs (AMD EPYC).", "Together these used 55 vCPU-minutes."]}}